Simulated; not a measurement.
{"formula": "Gd2Co2Al", "space_group": "Immm", "property": "relaxed structure and formation energy", "method": {"name": "r²SCAN", "program": "dft", "known_error": "On magnetic metals in our tests, it missed measured formation enthalpies by 0.08 eV per atom and volumes by 2% on average. Its competing phases and elements may have used one too. Put on one zero, their energies agreed within 0.13 meV per atom in nine of ten, but about one magnetic run in fifty ended in another state."}, "notes": ["A learned potential took the relaxation's first steps, and DFT finished it. No distortion of lower symmetry was looked for, except any that an order of spins or orbitals brings, so the crystal may be unstable against one.", "The hull is built from a list of measured and predicted phases of these elements, in the same method. Most of those were relaxed by a learned potential and then loosely by DFT, which in a few left the potential's cell as it was.", "In our tests the cohesive energies of 22 transition metals missed by 0.4 eV per atom on average, and a compound carries its elements' errors in proportion.", "The states at the Fermi level are averaged over about 0.1 eV.", "Our list of phases has no other structure of this formula, so none was compared.", "r²SCAN puts the magnetic metals Cr, Fe and Co too low in energy beside many of their compounds, so one that has been made can seem unstable, most of all where that element is among its competing phases. In our tests, the formation energies of CoSb, Co₂P, Zr₂Co, HfCo₂, FeGe, FeSi and Cr₃Si lay about 0.1 to 0.2 eV per atom above measured ones, but those of Pt's alloys with Cr or Fe (CrPt₃, FePt, FePt₃ and Fe₃Pt) lay about as far below.", "r²SCAN can give a metal moments that are too large, or that the real one lacks, and can choose the wrong order."], "values": {"formation_energy_eV_per_atom": -0.231, "energy_above_hull_meV_per_atom": 32, "cohesive_energy_eV_per_atom": 4.45, "band_gap_eV": 0.0, "states_at_fermi_level_per_eV_per_atom": 0.76, "unenhanced_sommerfeld_coefficient_mJ_per_K2_per_mol_of_atoms": 1.78, "density_g_per_cm3": 7.94, "volume_Å3_per_atom": 19.21, "magnetic_order": "ferrimagnetic", "kind_of_order_is_decided_in_this_method": true, "net_moment_μB_per_formula_unit": 13.0, "dimensions_of_bonding": 3, "is_polar": false, "nearest_neighbours_Å": {"Co–Co": 2.3, "Co–Al": 2.57, "Gd–Co": 2.96}, "neighbours": {"Gd": "6 Co (4 at 2.96 and 2 at 2.98 Å), 4 Al (2 at 3.20 and 2 at 3.30 Å) and 5 Gd (4 at 3.47 and 1 at 3.54 Å)", "Co": "1 Co at 2.30 Å, 2 Al at 2.57 Å and 6 Gd (4 at 2.96 and 2 at 2.98 Å)", "Al": "4 Co at 2.57 Å and 8 Gd (4 at 3.20 and 4 at 3.30 Å) [icosahedron]"}, "lowest_mixture_of_other_formulas": [{"formula": "Gd2Co3", "space_group": "Cmce", "share_of_atoms": 0.538, "formation_energy_eV_per_atom": -0.099, "structure_is_by_analogy": true}, {"formula": "Gd3Al2", "space_group": "P4_2/mnm", "share_of_atoms": 0.308, "formation_energy_eV_per_atom": -0.413, "structure_is_by_analogy": true}, {"formula": "CoAl", "space_group": "Pm-3m", "share_of_atoms": 0.154, "formation_energy_eV_per_atom": -0.537, "structure_is_from": "the Materials Project"}], "energy_above_that_mixture_meV_per_atom": 32}, "measured": ["Measured at an unlisted temperature: a = 4.102 Å, b = 5.504 Å and c = 8.536 Å (Zeitschrift für Kristallographie 217, 415, 2002; COD 8104100). The relaxed volume is 0.3% smaller. In the measured cell, the relaxed fractional coordinates put every atom within 0.05 Å of its measured place. One Co atom's 2 nearest Co in the measured crystal lie at a mean of 2.75 Å, and in the relaxed one the same atoms lie at a mean of 2.66 Å. Either the calculation or the measurement may be at fault, since published coordinates are often much less sure than the cell.", "The measured Curie temperature of its Gd atoms is 78 K (quoted by Sengupta et al., arXiv:cond-mat/0509107, 2005).", "Measured: volume 19.27 Å³/atom (diffraction)."], "structure": {"cell": {"a": 4.157, "b": 5.326, "c": 8.674}, "sites": [["Gd", "4i", 0, 0, 0.2958], ["Co", "4g", 0, 0.2845, 0], ["Al", "2b", 0, 0.5, 0.5]], "relaxed_in": "r²SCAN", "before_relaxation": {"source": "a measured one from the Crystallography Open Database", "space_group": "Immm", "cell": {"a": 4.102, "b": 5.504, "c": 8.536}, "sites": [["Gd", "4i", 0, 0, 0.2961], ["Co", "4g", 0, 0.2758, 0], ["Al", "2b", 0, 0.5, 0.5]]}}, "notes_on_the_results": {"notes": ["The formation energy is relative to ferromagnetic hcp Gd, ferromagnetic fcc Co (lower in r²SCAN than its usual form) and fcc Al.", "The relaxed crystal is itself among the listed phases, one from the Materials Project, and the Materials Project or the COD lists a sample in its space group."]}, "run_times": {"relaxation_and_ground_state": ["r²SCAN single point, 3 runs (5 atoms, spin-polarised): from 46 s (128 k-points) to 5.0 min (480 k-points, light settings) on 4 vCPUs (AMD EPYC), summing to 7.4 min.", "r²SCAN single point, 2 runs (10 atoms, spin-polarised, light settings): 28 s (288 k-points) and 1.8 min (240 k-points) on 16 vCPUs (AMD EPYC).", "r²SCAN relaxation, 2 runs (spin-polarised): 23 s (5 atoms, 576 k-points, 9 steps) and 29 s (10 atoms, 216 k-points, 8 steps) on 16 vCPUs (AMD EPYC).", "r²SCAN single point, 6 runs (spin-polarised): from 13 s (5 atoms, 480 k-points, light settings) to 27 s (5 atoms, 864 k-points) on 4 vCPUs (AMD EPYC), summing to 1.8 min.", "r²SCAN single point, 10 runs (10 atoms, spin-polarised): from 9 s (240 k-points, light settings) to 24 s (486 k-points) on 16 vCPUs (AMD EPYC), summing to 2.2 min.", "r²SCAN single point with band energies (5 atoms, 864 k-points, bands at 331 k-points, spin-polarised): 18 s on 16 vCPUs (AMD EPYC).", "Together these used 2.1 vCPU-hours."]}}